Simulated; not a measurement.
{"formula": "CaLaAlO4", "space_group": "I4mm", "property": "large polarons", "method": {"name": "r²SCAN, by Fröhlich's model and Feynman's solution of it, from the band masses, the Born charges and the vibrations at Γ", "program": "dft", "known_error": "In our tests on six simple semiconductors and halides, the electrons' coupling lay within 20% of the value that follows from measurements in five (listed by Devreese, arXiv:cond-mat/0004497) and was half of it in CuCl (whose measured phonon we took from memory), and holes, edges of d or f bands and compounds of Pb, Bi or Po weren't tested."}, "notes": ["Masses are in electron masses, at the polar phonons' energy from each band edge, and α is the Fröhlich coupling. The model leaves out short-range forces, which can trap a carrier whatever its α.", "Here k is in the reciprocal vectors of the cell that is given.", "The remaining notes are on the crystal's structure and ground state.", "The gap in r²SCAN is typically 20 to 30% too narrow, by our tests."], "caution": "Some of these results are doubtful; see the notes after them.", "structure": {"cell": {"a": 3.701, "c": 12.346}, "sites": [["Ca", "2a", 0, 0, 0], ["La", "2a", 0, 0, 0.2844], ["Al", "2a", 0, 0, 0.6285], ["O", "2a", 0, 0, 0.4765], ["O", "2a", 0, 0, 0.8103], ["O", "4b", 0, 0.5, 0.1407]], "relaxed_in": "r²SCAN", "starting_structure": "a calculated one, made by putting other elements into a structure from the Materials Project or the Crystallography Open Database and relaxing it with the learned potential PET-OMat"}, "values": {"electron_frohlich_coupling": 2.4, "electron_polaron_binding_meV": 171, "electron_polaron_mass_m_e": 1.1, "hole_frohlich_coupling": 3.97, "hole_polaron_binding_meV": 295, "hole_polaron_mass_m_e": null, "mean_longitudinal_polar_phonon_meV": 69}, "ground_state": {"method": "r²SCAN", "program": "dft", "energy_above_hull_meV_per_atom": 29, "magnetic_order": "none"}, "notes_on_the_results": {"notes": ["ε∞ is 3.98 and ε₀ is 21.4, and 1/ε∞ − 1/ε₀, as a mean over directions, is 0.204. The longitudinal polar modes that screen most lie between 42 and 96 meV.", "Electrons, at the zone-boundary point k = (0, 0, 1): the conductivity mass is 0.67, and α uses ⟨√m⟩² = 0.68. Summed over the polar modes, α is 2.40, and with a mean phonon of 69 meV the length √(ħ/2mω) is 9.0 Å. The polaron is bound by 171 meV, and its mass is 1.1.", "Holes, at the zone-boundary point k = (0.5, 0.5, 0.5): the conductivity mass is 1.6, and α uses ⟨√m⟩² = 1.9. Summed over the polar modes, α is 3.97, and with a mean phonon of 70 meV the length √(ħ/2mω) is 5.3 Å. The polaron is bound by 295 meV, and its mass is 8.2. With the band's anisotropy, the coupling is taken to add to the polaron's mass as α = 5.57 would in a round band. By direction and band, the masses run from about 0.95 to 13 or more, so one mass stands for them only roughly. The polaron's mass counts as no value, since at so strong a coupling it rises steeply with any error in α, and the carrier may trap itself."]}, "run_times": {"this_property": ["r²SCAN DFPT Γ-point phonons, permittivity and Born charges with their ground state (7 atoms, 100 k-points, further k-points of its own for the field's response): 18 s on 4 vCPUs (AMD EPYC 9R45).", "r²SCAN single point with band energies, 4 runs (7 atoms, 100 k-points): from 6 s (bands at 5 k-points) to 9 s (bands at 49 k-points) on 4 vCPUs (Intel Xeon), summing to 30 s.", "Together these used 3.2 vCPU-minutes."]}}